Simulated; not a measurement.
{"formula": "CdSnP2", "space_group": "I-42d", "property": "the electronic and static permittivities, Born charges and optical vibrations at Γ", "method": {"name": "the dielectric response, starting from the crystal as relaxed in PBE0", "program": "our DFT code", "run_in": "PBE0", "by_quantity": ["birefringence: PBE0, of the electrons alone, at long wavelengths; in size", "refractive index: PBE0, of the electrons alone, at long wavelengths"], "in_general": "Perturbation theory gives the electronic permittivity and, except in most magnets, the Born charges. Where it can't take the ground state's functional, another stands in. Harmonic vibrations give the ions' part. Against measurements, r²SCAN's electronic permittivity was typically 5% off (HSE06's 2%), at worst 31% high or 66% low, and the top frequency 3%. Across 120 crystals, r²SCAN's static permittivity was typically 4% off below 20, and 21% above. Our DFT code gives the electrons' response and force constants. A repeat uses VASP. Our own scripts take slopes where runs give only forces or Berry phases, impose symmetry and sum rules, find the modes, and apply Gonze and Lee's formulas.", "caveats": ["Our DFT code calculated the response to a field and the vibrations at Γ by perturbation theory in PBE0, for the relaxed crystal. The force constants come from a coarser k-mesh than usual, and are corrected by the change that r²SCAN shows between the two. The field's k-mesh was a little too coarse. So the response is corrected by two thirds of the change that r²SCAN shows from that mesh to a converged one, since HSE06's electronic permittivity changed by about that share in our tests."]}, "values": {"electronic_permittivity": 9.45, "static_permittivity": 12.1, "refractive_index": 3.075, "birefringence": 0.035, "lowest_optical_vibration_at_Γ_in_cm⁻¹": 63, "highest_vibration_at_Γ_without_the_longitudinal_shift_in_cm⁻¹": 357, "highest_vibration_at_Γ_with_the_longitudinal_shift_in_cm⁻¹": 368}, "structure": {"cell": {"a": 5.927, "c": 11.573}, "sites": [["Cd", "4a", 0, 0, 0], ["Sn", "4b", 0, 0, 0.5], ["P", "8d", 0.2592, 0.25, 0.125]], "relaxed_in": "PBE0", "starting_structure": "a calculated one from the Materials Project"}, "notes_on_the_results": {"notes": ["Our DFT code calculated the response to a field and the vibrations at Γ by perturbation theory in PBE0, for the relaxed crystal. The force constants come from a coarser k-mesh than usual, and are corrected by the change that r²SCAN shows between the two. The field's k-mesh was a little too coarse. So the response is corrected by two thirds of the change that r²SCAN shows from that mesh to a converged one, since HSE06's electronic permittivity changed by about that share in our tests. Uncorrected, its mean is 9.18.", "Electronic permittivity ε∞, with the ions held: 9.38 in the plane of a and b and 9.60 along c, with a mean of 9.45. Well below the gap and above the vibrations, the mean gives a refractive index of 3.075, and the birefringence is 0.035, with the higher index for a field along c.", "Born charges in e, as means over directions: Cd +2.08, Sn +2.64, P −2.36.", "Static permittivity, with the ions free and the cell held: 12.0 in the plane of a and b and 12.2 along c, with a mean of 12.1. Of the 2.62 that the ions add to the mean, 0.79 comes from the vibration at 314 cm⁻¹ (kinetic energy 79% P and 18% Sn), 0.71 from that at 278 cm⁻¹ (83% P and 11% Cd) and 0.59 from that at 278 cm⁻¹ (86% P and 12% Cd). The lowest vibration that adds 0.1 or more is at 148 cm⁻¹ (51% Sn and 45% Cd), and adds 0.15. The polar vibrations' mean frequency, weighted by what each adds and taken over inverse squares, is 273 cm⁻¹. That leaves out those under 148 cm⁻¹, which together add only 0.04.", "Optical vibrations at Γ, without the longitudinal shift, in cm⁻¹: 63* (×2), 78*, 80, 98* (×2), 148* (×2), 177, 278*, 278* (×2), 287, 302, 314* (×2), 336, 343, 345* (×2), 357*. Those marked * are infrared-active. The lowest one's kinetic energy is 73% Cd, 15% Sn and 12% P, and the highest one's 88% P and 12% Sn. With the field that a long polar wave brings, the highest frequency in any direction is 368 cm⁻¹."]}, "run_times": {"this_calculation": ["Our DFT code, PBE0 DFPT Γ-point phonons with their ground state (8 atoms, 32 k-points): 6.3 min on 16 vCPUs (AMD EPYC).", "Our DFT code, r²SCAN DFPT Γ-point phonons with their ground state (8 atoms, 32 k-points): 1.7 min on 4 vCPUs (AMD EPYC).", "Our DFT code, r²SCAN DFPT Γ-point phonons with their ground state (8 atoms, 147 k-points): 75 s on 16 vCPUs (AMD EPYC).", "Our DFT code, PBE0 single point (8 atoms, 36 k-points): 81 s on 16 vCPUs (Intel Xeon).", "Our DFT code, PBE0 DFPT permittivity and Born charges with their ground state (8 atoms, 36 k-points): 10 min on 16 vCPUs (Intel Xeon).", "Our DFT code, PBE0 DFPT permittivity and Born charges with their ground state (8 atoms, 147 k-points): 23 min on 32 vCPUs (AMD EPYC).", "Our DFT code, r²SCAN DFPT permittivity and Born charges with their ground state (8 atoms, 36 k-points): 69 s on 4 vCPUs (AMD EPYC).", "Our DFT code, r²SCAN DFPT permittivity and Born charges with their ground state, 3 runs (8 atoms): from 72 s (147 k-points) to 7.9 min (432 k-points, 1,512-point non-uniform k-mesh for the field's response in a reduced basis) on 16 vCPUs (AMD EPYC), summing to 12 min.", "Together these used 21 vCPU-hours."]}}